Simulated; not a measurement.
{"formula": "BiSbTe3", "space_group": "P2/m", "property": "a dopant's or impurity's charge states, levels and formation energy", "of": {"defect": "In on Bi's site"}, "series": ["Guests on Bi's site in BiSbTe3 (P2/m)", "In on Bi's site in different crystals"], "results": {"r²SCAN+rVV10": {"method": {"name": "r²SCAN+rVV10 supercell at one k-point, searched from several starting structures in PBEsol, corrected for its size, and set against HSE06's band edges, with the energies of the states that are stable or nearly so from a larger supercell of 100 atoms at four k-points", "program": "VASP 6.6.1 for the supercells and the alignment of the band edges, and our DFT code for the host's permittivities, gap in HSE06 and competing phases, with our own scripts for the search, the relaxations and the size correction", "known_error": "As it's run here, against 16 measured levels of s and p elements on a site (12 in Si or Ge), this method was 0.09 eV off on average, or 7% of the gap (34% at worst), where guessing mid-gap is 31% off. That passed our mark. It gave no value for 2 more. For impurities of all sorts it missed our pass mark in Ge, since it lacked over a fifth of the levels and it often mistook the change from one guest to another: 29 levels were 24% of the gap off on average, and mostly too high. The tests of the method as it's run here weren't blind: the calculation, and our rules for which values count, were refined after results on those cases had been seen, though nothing was fitted to them. Formation energies were checked only for 8 interstitial 3d metals in Si, and were 0.43 eV (16%) from measured ones on average, and mostly too low.", "formation_energies": "They are VASP's, all lowered by 0.01 eV, which is our DFT code's difference from it on single points at a charge of 0, each with its own elements. That is because VASP's PAW files here are lighter."}, "values": {"host_band_gap_in_HSE06_eV": 0.6, "stable_charges": [0], "further_charges_may_be_stable": true, "transition_levels": [], "formation_energy_with_fermi_level_at_valence_band_top_eV": {"0": 0.13}, "formation_energy_with_fermi_level_in_mid_gap_eV": 0.13, "growth_for_these_energies": {"favours_the_defect": "most", "chemical_potentials_from_elements_at_0_K_eV": {"In": -0.72, "Bi": -0.34}, "in_equilibrium_with": ["solid Bi₂Te₃ from the Materials Project", "solid In₂Te₃ from our own calculations"]}}, "bader_charges": {"method": "Bader's partition of r²SCAN+rVV10's density in our DFT code, on VASP's structures and spins, in units of e. They are usually much smaller than formal charges.", "by_the_cell's_charge": {"0": {"guest": 0.87, "atom_that_it_replaces": 0.77, "nearest_neighbours": [{"element": "Te", "count": 6, "mean_charge": -0.52, "in_the_perfect_crystal": -0.5}]}}}, "second_code": {"method": "Our DFT code repeated the stable states in r²SCAN+rVV10 as single points on VASP's structures and spins, with its own PAW files and its own energies of the elements. It then searched each for a lower electronic state, with the spin free and the atoms held. The structures, the band edges, any change in a larger supercell and any hydrogen-like estimate are taken from the first calculation, so those aren't checked.", "formation_energy_from_the_elements_in_mid_gap": {"VASP_eV": -0.23, "dft_eV": -0.24, "difference_as_percent": -4.7}, "search_by_charge": {"0": "It found no state more than 0.05 eV lower."}}}, "HSE06": {"method": {"name": "HSE06 supercell at one k-point, with the atoms relaxed from where r²SCAN+rVV10 left them after a search in PBEsol, and corrected for its size, with r²SCAN+rVV10's changes of energy in a larger supercell of 100 atoms at four k-points", "program": "Our DFT code, after the semilocal runs in VASP 6.6.1, with our own scripts for the search, the relaxations and the size correction", "known_error": "As it's run here, against 18 measured levels of s and p elements on a site (13 in Si or Ge), this method was 0.08 eV off on average, or 9% of the gap (36% at worst), and mostly too high, where guessing mid-gap is 32% off. That passed our mark. For impurities of all sorts it missed our pass mark in Ge, since it lacked over a fifth of the levels and it often mistook the change from one guest to another: 30 levels were 24% of the gap off on average, and mostly too high. The tests of the method as it's run here weren't blind: the calculation, and our rules for which values count, were refined after results on those cases had been seen, though nothing was fitted to them."}, "values": {"host_band_gap_eV": 0.63, "stable_charges": null, "transition_levels": [{"charges": "0/-2", "above_valence_band_eV": null, "below_conduction_band_eV": null}]}}, "DD-RSH-CAM": {"method": {"name": "DD-RSH-CAM supercell at one k-point, with the atoms relaxed from where r²SCAN+rVV10 left them after a search in PBEsol, and corrected for its size, with r²SCAN+rVV10's changes of energy in a larger supercell of 100 atoms at four k-points", "program": "Our DFT code, after the semilocal runs in VASP 6.6.1, with our own scripts for the search, the relaxations and the size correction", "known_error": "As it's run here, against 16 measured levels of s and p elements on a site (13 in Si or Ge), this method was 0.10 eV off on average, or 10% of the gap (42% at worst), and mostly too high, where guessing mid-gap is 31% off. That passed our mark. It gave no value for 2 more. For impurities of all sorts it missed our pass mark in Ge, since it lacked over a fifth of the levels and it often mistook the change from one guest to another: 30 levels were 23% of the gap off on average, and mostly too high. The tests of the method as it's run here weren't blind: the calculation, and our rules for which values count, were refined after results on those cases had been seen, though nothing was fitted to them."}, "values": {"host_band_gap_eV": 0.47, "stable_charges": [0], "further_charges_may_be_stable": true, "transition_levels": []}}}, "agreement": "The functionals r²SCAN+rVV10 and DD-RSH-CAM agree that this defect stays neutral, with no donor or acceptor level. Further charges may be stable in each. The defect has no settled list of charges in HSE06. No level has a value in two of them. Levels that aren't settled in HSE06 are left out of this comparison, and may differ more. These results aren't independent: the hybrids start from r²SCAN+rVV10's structures and spins, or from each other's, and try no other charge, and r²SCAN+rVV10 takes HSE06's band edges.", "formation_energy_from_the_elements_in_mid_gap": {"about": "The guest comes from its element at 0 K, and any atom that it replaces returns to its own, so no compound limits their chemical potentials. The Fermi level is in the middle of HSE06's gap, and each method has its own lowest charge there. The elements have r²SCAN's structures and magnetic orders in each method, but for weak moments and moves worth under 0.05 eV, and any change that r²SCAN found in a larger supercell is added in each. Unless it's noted otherwise, the r²SCAN and rev-vdW-DF2 values are VASP's, shifted by our DFT code's difference from it on single points in r²SCAN. The HSE06 value comes from the same code and supercells as its levels, with no dispersion forces. The rev-vdW-DF2 value comes from single points in VASP on r²SCAN's structures and spins, at each charge within 0.5 eV of the lowest in r²SCAN. HSE06's and rev-vdW-DF2's formation energies haven't been checked against measurements.", "r²SCAN+rVV10": {"program": "VASP, shifted towards our DFT code", "charge": 0, "energy_eV": -0.24}, "HSE06": {"no_value": "It isn't settled in this method."}, "rev-vdW-DF2": {"program": "VASP, shifted towards our DFT code", "charge": 0, "energy_eV": -0.02}, "agreement": {"on_the_sign": "too near zero to tell", "spread_eV": 0.22, "spread_as_percent_of_the_mean_size": 169}}, "explaining_quantities": {"about": "These are for the first supercell, and the charges that came out stable, except those whose energy is only an estimate. Each functional relaxes from the last one's structure, and stops once it's predicted to gain under 8 meV more (16 in r²SCAN, after its first step), so distances may be a few hundredths of an Å off its own minimum, or still the last one's. One k-point can split bonds that should be equal, by as much as 6% for a soft centre in a narrow gap, and so a splitting of that size doesn't show a real distortion. A guest's move off its site may be false too. Orbitals are Kohn–Sham ones at the supercell's one k-point, which misses the band edges, and count from that functional's own valence-band top with no correction for the cell's charge, so they aren't transition levels. The nearest atoms needn't all be bonded.", "host_band_edges_on_r²SCAN+rVV10's_structure_with_the_mean_potentials_aligned": {"r²SCAN+rVV10": {"valence_band_top_eV": 0.0, "conduction_band_bottom_eV": 0.44}, "HSE06": {"valence_band_top_eV": -0.16, "conduction_band_bottom_eV": 0.44}}, "host_static_permittivity_in_r²SCAN_principal_values": [27.1, 157.0, 159.9], "r²SCAN+rVV10": {"moments_and_shares": "within VASP's atomic spheres", "nearest_atoms_of_the_replaced_atom_Å": {"Te": [3.05, 3.06, 3.09, 3.22, 3.22, 3.24]}, "by_charge": {"0": {"no_atom_moved_in_this_functional": true, "nearest_atoms_Å": {"Te": [2.93, 2.95, 2.96, 3.1, 3.12, 3.18]}, "guest_off_its_site_Å": 0.05, "largest_move_of_a_host_atom_Å": 0.15, "the_cell's_moment_μB": 0, "highest_filled_orbital": {"eV": -0.26, "percent_on_the_guest": 1}, "lowest_empty_orbital": {"eV": 0.5, "percent_on_the_guest": 23}}}}, "HSE06": {"moments_and_shares": "Hirshfeld's and Voronoi's, in our DFT code", "nearest_atoms_of_the_replaced_atom_Å": {"Te": [3.04, 3.06, 3.08, 3.21, 3.21, 3.23]}, "by_charge": {"0": {"is_settled": false, "no_atom_moved_in_this_functional": true, "nearest_atoms_Å": {"Te": [2.93, 2.94, 2.96, 3.09, 3.11, 3.17]}, "guest_off_its_site_Å": 0.05, "largest_move_of_a_host_atom_Å": 0.15, "the_cell's_moment_μB": 0, "highest_filled_orbital": {"eV": -0.25, "percent_on_the_guest": 1}, "lowest_empty_orbital": {"eV": 0.81, "percent_on_the_guest": 16}}, "-2": {"is_settled": false, "nearest_atoms_Å": {"Te": [3.12, 3.13, 3.14, 3.2, 3.25, 3.3]}, "guest_off_its_site_Å": 0.04, "largest_move_of_a_host_atom_Å": 0.14, "the_cell's_moment_μB": 0, "highest_filled_orbital": {"eV": 0.33, "percent_on_the_guest": 20}, "lowest_empty_orbital": {"eV": 0.94, "percent_on_the_guest": 1}}}}, "DD-RSH-CAM": {"moments_and_shares": "Hirshfeld's and Voronoi's, in our DFT code", "nearest_atoms_of_the_replaced_atom_Å": {"Te": [3.05, 3.06, 3.09, 3.22, 3.22, 3.24]}, "by_charge": {"0": {"nearest_atoms_Å": {"Te": [2.95, 2.96, 2.96, 3.1, 3.12, 3.17]}, "guest_off_its_site_Å": 0.05, "largest_move_of_a_host_atom_Å": 0.15, "the_cell's_moment_μB": 0, "highest_filled_orbital": {"eV": -0.27, "percent_on_the_guest": 1}, "lowest_empty_orbital": {"eV": 0.62, "percent_on_the_guest": 16}}}}}, "structure": {"host": {"relaxed_in": "r²SCAN+rVV10", "relaxed_by": "our DFT code", "cell": {"a": 7.526, "b": 4.339, "c": 10.692, "beta": 103.61}, "sites": [["Bi", "2m", 0.3967, 0, 0.1951], ["Sb", "2n", 0.1013, 0.5, 0.8084], ["Te", "1a", 0, 0, 0], ["Te", "1e", 0.5, 0.5, 0], ["Te", "2m", 0.2064, 0, 0.646], ["Te", "2n", 0.2771, 0.5, 0.3604]], "starting_structure": "an ordered model of a disordered alloy, made by putting other elements into a structure from the Materials Project or the Crystallography Open Database and relaxing it with the learned potential PET-OMat"}, "defect_in_r²SCAN+rVV10": {"supercell_vectors_Å": [[-7.526, 8.678, 0.004], [5.016, 4.339, 10.388], [2.51, 8.678, -10.393]], "the_16_nearest_atoms_from_the_guest_by_charge_Å": {"0": [["Te", -1.26, 2.07, 1.66], ["Te", -1.26, -2.1, 1.66], ["Te", 2.49, -0.04, 1.6], ["Te", 1.18, 2.09, -1.96], ["Te", 1.18, -2.12, -1.96], ["Te", -2.48, -0.01, -2.0], ["Bi", -0.04, 4.32, 0.03], ["Sb", -3.75, 2.16, -0.01], ["Bi", -0.02, -4.33, 0.04], ["Sb", 3.75, 2.16, -0.01], ["Sb", -3.76, -2.16, -0.01], ["Sb", 3.75, -2.18, -0.01], ["Bi", 2.48, -0.02, -4.03], ["Sb", -1.28, -2.19, -4.0], ["Sb", -1.3, 2.16, -4.04], ["Te", -4.95, -0.02, 1.68]]}}}, "notes": {"on all the methods": ["Charges from 0 to −2 were calculated, in a supercell of 50 atoms whose images lie 11.5 Å apart. There, at one mean-value k-point, away from Γ, VASP relaxed 33 defect structures with PBEsol, and then, with r²SCAN+rVV10, the best at each charge that the defect held. A relaxation stops, often at its first step in the second functional, once it is predicted to gain under 4 meV more in the first or 8 meV in the second (16 after its first step), and that gain is counted. One that runs out of steps may have up to 50 meV left. The size correction (after Kumagai and Oba) uses a static permittivity of 27 to 160 by axis. Across a direct gap of only 0.47 eV that permittivity may be too large, and so the correction too small. It may also be unconverged. Of the structures in PBEsol, 12 began from random distortions, at charges of 0, −1 and −2. Where PBEsol left other forms near the best there, the lowest few were relaxed in r²SCAN+rVV10 too. That stage found no clearly lower state that is counted.", "No run was made at a positive charge, since the search stops where PBEsol shows no level of the defect's own for more holes, so such a state isn't ruled out. No sure result came of the search for a distortion that traps a hole at a charge of −2, so a lower state at a charge of −1 may have been missed.", "Only the nearest neighbours are listed, so longer bonds may be left out.", "Every value leaves out spin–orbit coupling, which in r²SCAN+rVV10 narrows the host's gap by 0.35 eV (78%).", "The host was relaxed with its symmetry kept. On a coarser k-mesh that both codes took, VASP's gap with the supercell's PAW files differs from our DFT code's in HSE06 by −0.069 eV (−11.4%), and in DD-RSH-CAM by −0.055 eV (−11.9%). The conduction-band bottom is set by our DFT code's gap, so depths below it from VASP's cells would change by as much against VASP's own.", "DD-RSH-CAM's share of exact exchange comes from the electronic permittivity in r²SCAN, and wasn't made self-consistent. Fitted to the screening in the random-phase approximation on r²SCAN's bands, its inverse range is 1.17 Å⁻¹.", "Spin–orbit coupling closes the host's gap in r²SCAN, or nearly does, and may invert its bands, so that gap's change may understate how far the edges move.", "The search can still miss a lower structure. In 91 settled defects of a random sample, twelve further random starting structures at each charge that they held lowered the least energy at some Fermi level by over 0.1 eV in 11, in r²SCAN's first supercell. The median of those falls was 0.4 eV (17% of the gap), and the largest 1.9 eV. Counting unstable charges too, 27 of 424 states fell by over 0.1 eV. This record's values include no such further random structures.", "To scale any error here, 0.1 eV is 17% of this crystal's gap in HSE06. The tests and other runs of ours that the methods' notes cite mostly used earlier builds of the programs."], "on r²SCAN+rVV10": ["Aligned by the mean electrostatic potential, HSE06's valence-band top lies 0.16 eV below r²SCAN+rVV10's, and its conduction-band bottom 0.01 eV above r²SCAN+rVV10's, whose gap is 0.44 eV with the supercell's settings. Unless it is said below, a deep level stays put while those edges move, so its depth changes by that edge's shift.", "With r²SCAN+rVV10, VASP also relaxed the states that are stable or nearly so in a larger supercell, of 100 atoms whose images lie 15.1 Å apart, and corrected them likewise. That changed their energies by +0.01 eV at 0. In that cell they and the perfect crystal were last relaxed with four k-points in place of one, which by itself changed their energies by up to 0.01 eV. The results include those changes, while the structures are the first cell's. Any other charge takes the change of the nearest one that was repeated. Counting from the valence-band top, the first cell alone gave no level in the gap.", "The defect is neutral at every Fermi level, with no level in the gap.", "At a charge of 0, it has 6 Te at 2.93 to 3.18 Å, where Bi had 6 Te at 3.06 to 3.23 Å.", "These energies put the crystal 2 meV per atom above its competing phases of other formulas, which is within the functional's error, so it is taken as level with them, which narrows the chemical potentials' range or fixes them.", "These further numbers aren't settled. A state at a charge of −2 isn't counted, since a carrier is too loosely held for this method to be trusted on its energy. If it is counted, then by r²SCAN+rVV10's own states, at 0, −1 and −2, (0/−2) lies 0.04 eV below the conduction-band bottom. A carrier in a wide orbital is counted from its band edge there, and moves with it from r²SCAN to HSE06. The energy of so spread an electron depends on the cell. At its one k-point, the perfect crystal's lowest empty level lies 0.20 eV above the conduction-band bottom.", "The chemical potentials rest on energies at 0 K in r²SCAN+rVV10, by our DFT code, of the elements, the host and any competing phases, each relaxed within its symmetry and searched for lower magnetic states in small cells. Those phases were picked from lists of known and predicted crystals by earlier calculations and learned potentials' estimates, so one may have been missed. Unmeasured cells that seem to be only the host with a little of the guest weren't counted.", "The formation energy depends only on the difference between the two chemical potentials, and other pairs may give the same."], "on HSE06": ["Our DFT code then relaxed the perfect cell and three of the defect's structures in HSE06, on the same lattice but without dispersion forces. The perfect cell's atoms moved by up to 0.05 Å, which gained 0.05 eV, and the defect's structures were given the same moves beforehand. The valence-band top and the gap of 0.63 eV are HSE06's by our DFT code for the crystal's own cell, whose atoms were relaxed likewise, but on a k-mesh and with its symmetry kept. That widened the gap by 0.03 eV.", "At each structure's end our DFT code searched for a lower electronic state, with the net spin free. The atoms were held in that search, so it can miss a state that is lower only once they have moved. For the states that count it found none more than 0.03 eV lower.", "With r²SCAN+rVV10, VASP also relaxed the states that are stable or nearly so in a larger supercell, of 100 atoms whose images lie 15.1 Å apart, and corrected them likewise. That changed their energies by +0.01 eV at 0. In that cell they and the perfect crystal were last relaxed with four k-points in place of one, which by itself changed their energies by up to 0.01 eV. HSE06 wasn't run in that cell, and its energies at those charges are given the same changes. Any other charge takes the change of the nearest one that was repeated.", "As the Fermi level rises through the gap, the defect's charge seems to go from 0 to −2. (0/−2) isn't settled: at a charge of −1, no sure result came of the search for a distortion that traps its hole. Whatever that state's energy, the charges 0 and −2 cross 0.57 eV above the valence-band top and 0.06 eV below the conduction-band bottom. The charge of 0 may not be stable at all, since the state at a charge of −1 may lie lower. No positive state was found to be stable in the gap.", "Counting from the valence-band top, the study from r²SCAN+rVV10's energies, in HSE06's gap of 0.60 eV on r²SCAN's structure, has no level in the gap.", "At a charge of −2, it has 6 Te at 3.12 to 3.30 Å, where Bi had 6 Te at 3.06 to 3.22 Å. At a charge of 0, it has 6 Te at 2.93 to 3.17 Å, where Bi had 6 Te at 3.06 to 3.22 Å.", "The defect's own relaxation in HSE06 gained 0.00 eV at 0 and 0.02 eV at −2.", "These further numbers aren't settled. A state at a charge of −1 isn't counted, since a carrier is held only weakly or loosely, and a distortion that wasn't calculated might trap it. If it is counted, then by HSE06's own states, at 0, −1 and −2, the metastable (−1/−2) lies 0.09 eV below the conduction-band bottom, and the uncounted state at a charge of −1 misses being stable by 0.03 eV."], "on DD-RSH-CAM": ["Our DFT code then relaxed the perfect cell and three of the defect's structures in DD-RSH-CAM, on the same lattice but without dispersion forces. The perfect cell's atoms moved by up to 0.02 Å, which gained 0.00 eV, and the defect's structures were given the same moves beforehand. The valence-band top and the gap of 0.47 eV are DD-RSH-CAM's by our DFT code for the crystal's own cell, whose atoms were relaxed likewise, but on a k-mesh and with its symmetry kept. That widened the gap by 0.01 eV. DD-RSH-CAM's share of exact exchange falls from 100% at short range to 3% at long range, which is the inverse of the crystal's electronic permittivity, and is half way between at 0.4 Å.", "At each structure's end our DFT code searched for a lower electronic state, with the net spin free. The atoms were held in that search, so it can miss a state that is lower only once they have moved. For the states that count it found none more than 0.03 eV lower.", "With r²SCAN+rVV10, VASP also relaxed the states that are stable or nearly so in a larger supercell, of 100 atoms whose images lie 15.1 Å apart, and corrected them likewise. That changed their energies by +0.01 eV at 0. In that cell they and the perfect crystal were last relaxed with four k-points in place of one, which by itself changed their energies by up to 0.01 eV. DD-RSH-CAM wasn't run in that cell, and its energies at those charges are given the same changes. Any other charge takes the change of the nearest one that was repeated.", "The defect is neutral at every Fermi level, with no level found in the gap. No positive state was found to be stable in the gap. No negative state was found to be stable in the gap.", "Counting from the valence-band top, the study from r²SCAN+rVV10's energies, in HSE06's gap of 0.6 eV, has no level in the gap.", "At a charge of 0, it has 6 Te at 2.95 to 3.17 Å, where Bi had 6 Te at 3.06 to 3.23 Å.", "The defect's own relaxation in DD-RSH-CAM gained 0.00 eV at 0.", "These further numbers aren't settled. States at a charge of −1 and −2 aren't counted, since a carrier is held only weakly or loosely, and a distortion that wasn't calculated might trap it. If they are counted, then by DD-RSH-CAM's own states, at 0, −1 and −2, (0/−2) lies 0.01 eV below the conduction-band bottom, and the uncounted state at a charge of −1 misses being stable by 0.01 eV. The energy of so spread an electron depends on the cell. At its one k-point, the perfect crystal's lowest empty level lies 0.25 eV above the conduction-band bottom, and the electron gains up to 0.06 eV by exchange with itself."]}, "run_times": ["HSE06 single point, with a search for lower states, in our DFT code (50 atoms): 13 s on one H100.", "HSE06 relaxation, with a search for lower states, in our DFT code, 4 runs (50 atoms): 161 to 361 s each on 8 vCPUs (AMD EPYC).", "HSE06 band edges of the host in our DFT code (10 atoms): 12 s on 16 vCPUs (AMD EPYC).", "HSE06 relaxation of the host's own cell in our DFT code (10 atoms): 47 s on 8 vCPUs (AMD EPYC).", "HSE06 band edges of the host in our DFT code (10 atoms): 24 s on 8 vCPUs (AMD EPYC).", "DD-RSH-CAM single point, with a search for lower states, in our DFT code (50 atoms): 219 s on 8 vCPUs (AMD EPYC).", "DD-RSH-CAM relaxation, with a search for lower states, in our DFT code, 4 runs (50 atoms): 155 to 375 s each on 8 vCPUs (AMD EPYC).", "DD-RSH-CAM band edges of the host in our DFT code (10 atoms): 14 s on 16 vCPUs (AMD EPYC).", "DD-RSH-CAM relaxation of the host's own cell in our DFT code (10 atoms): 58 s on 8 vCPUs (AMD EPYC).", "DD-RSH-CAM band edges of the host in our DFT code (10 atoms): 74 s on 8 vCPUs (Intel Xeon).", "HSE06 single point of a reference in our DFT code, 2 runs (1 to 2 atoms): 15 to 16 s each on 8 vCPUs (AMD EPYC).", "r²SCAN+rVV10 single point, with a search for lower states, in our DFT code, 2 runs (50 atoms): 129 to 180 s each on 8 vCPUs (Intel Xeon).", "r²SCAN+rVV10 single point of a reference in our DFT code, 2 runs (1 to 2 atoms): 3 to 13 s each on 8 vCPUs (AMD EPYC, Intel Xeon)."]}